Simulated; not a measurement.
{"material": "amorphous Ge₀.₆Si₀.₄O₂ on Si", "family": "amorphous insulators on silicon, germanium and other cubic channels", "design": {"channel": "Si", "host": "Ge", "guest": "Si", "share": 0.4, "nitrogen": 0}, "what": "one periodic stack of amorphous Ge₀.₆Si₀.₄O₂ and Si(001), with two interfaces", "formula": "Ge25O100Si105", "method": "A stack is periodic, with two abrupt interfaces on Si(001), and has no native oxide, interlayer, hydrogen or fixed charge. The insulator has just enough extra anions to take the electrons of the faces' cut bonds. The insulator was melted and quenched between the faces by the learned potential PET-MAD, with every mass set to 25 u, under restraints that keep the channel whole, its back bonds free of anions, the anions apart and the film unpolarised. Then r²SCAN relaxed it for up to about eight steps at one k-point, with the channel's inner planes held, and lined up the two sides by the potentials at their atoms. The insulator's edges are medians over 6 cells of the glass alone, which PET-MAD quenched and r²SCAN relaxed. They are from PBE0 with 1/ε∞ of exact exchange, in one snapshot of PET-MAD's zero-point and 300 K vibrations. The channel's edges are HSE06's at r²SCAN's lattice, with the valence edge raised as spin–orbit coupling raises r²SCAN's. The code is our DFT code, but for the channel's lattice and spin–orbit shift and the glass's ε∞, which are VASP's.", "check_against_measurements": {"summary": "This method failed its check, against internal photoemission from one group on 12 channels and photoemission from seven groups on silicon. Between channels, a change in the insulator's conduction edge over the channel's valence edge was 0.68 eV off (root mean square), where 0.5 was allowed and predicting no change gives 0.70. A change of insulator was 0.69 eV off for electrons, against 0.64, and 0.87 for holes, against 0.92. Without silica, both were about twice as far off as predicting no change. Against internal photoemission, the conduction edges of insulators other than silica lay 0.5 eV too low on silicon, on average, and 0.5 eV too high on germanium. Barriers for holes were 0.7 eV too high on average, and Al₂O₃'s and HfO₂'s on silicon 0.9 to 2.3 eV too high. Nine of the alloy channels weren't compared, SiGe among them. The channel's gap, which the barrier for electrons subtracts, is unchecked, as are the density, the permittivity and the bonds.", "properties": {}}, "caveats": ["The potential feels no long-range field, and it sets where the ions near the interface end up, and so the interface's dipole. Melting eight pairs again in r²SCAN moved their mean barriers by up to 0.7 eV, and the standard errors leave that out.", "A stack has a gap if r²SCAN gives it over 0.3 eV at its one k-point. The others are averaged in, and the mean is unsound if they are the majority.", "By our own rule, a cell is partly crystallised if its cations' strongest Bragg peak is over half a perfect crystal's. Glassy ones have 0.15 to 0.4 of it, and some lie between.", "The hybrid's gaps of these glasses can miss those of real films by about 2 eV either way. Silica's is 9.9 eV against a measured 8.9 (Afanas'ev and Stesmans, 2000)."], "this_stack": {"electron_barrier_ev": null, "hole_barrier_ev": null, "r2scan_gap_at_one_k_point_ev": 0.063}, "mean_of_all_stacks": {"electron_barrier_ev": null, "hole_barrier_ev": null, "percent_with_a_gap": 0.0}, "partly_crystallised": false, "strongest_bragg_peak_of_the_cations": 0.178, "mean_atom_of_the_channel_faces": {"bonds_to_insulator_anions": 2.188, "bonds_to_insulator_cations": 0.0, "bonds_along_the_face": 0.0, "share_with_under_four_bonds": 0.0}, "largest_force_left_ev_angstrom": 1.626, "quench_ps": 13.8, "structure_from_learned_potential": {"lattice_angstrom": [[10.88, 0.0, 0.0], [0.0, 10.88, 0.0], [0.0, 0.0, 35.097]], "sites_fractional": [["Si", 0.0205, 0.0324, 0.3911], ["Si", 0.238, 0.2238, 0.3771], ["Si", 0.0217, 0.5352, 0.3873], ["Si", 0.2365, 0.7368, 0.3844], ["Si", 0.5197, 0.0111, 0.3902], ["Si", 0.7135, 0.2247, 0.4045], ["Si", 0.5128, 0.5137, 0.3886], ["Si", 0.7307, 0.7117, 0.3875], ["Si", 0.1197, 0.3781, 0.3491], ["Si", 0.3787, 0.1046, 0.3452], ["Si", 0.1158, 0.8791, 0.3503], ["Si", 0.3795, 0.6259, 0.3477], ["Si", 0.6233, 0.3648, 0.3511], ["Si", 0.8678, 0.1365, 0.3526], ["Si", 0.6359, 0.8754, 0.3519], ["Si", 0.8724, 0.6191, 0.3461], ["Si", 0.9944, 0.2513, 0.3109], ["Si", 0.2437, 0.9913, 0.3087], ["Si", 0.9969, 0.7514, 0.3101], ["Si", 0.2502, 0.5004, 0.3103], ["Si", 0.499, 0.2464, 0.3104], ["Si", 0.7552, 0.003, 0.3118], ["Si", 0.5054, 0.7552, 0.311], ["Si", 0.7447, 0.4907, 0.3104], ["Si", 0.125, 0.125, 0.2712], ["Si", 0.375, 0.375, 0.2712], ["Si", 0.125, 0.625, 0.2712], ["Si", 0.375, 0.875, 0.2712], ["Si", 0.625, 0.125, 0.2712], ["Si", 0.875, 0.375, 0.2712], ["Si", 0.625, 0.625, 0.2712], ["Si", 0.875, 0.875, 0.2712], ["Si", 0.0, 0.0, 0.2325], ["Si", 0.25, 0.25, 0.2325], ["Si", 0.0, 0.5, 0.2325], ["Si", 0.25, 0.75, 0.2325], ["Si", 0.5, 0.0, 0.2325], ["Si", 0.75, 0.25, 0.2325], ["Si", 0.5, 0.5, 0.2325], ["Si", 0.75, 0.75, 0.2325], ["Si", 0.125, 0.375, 0.1937], ["Si", 0.375, 0.125, 0.1937], ["Si", 0.125, 0.875, 0.1937], ["Si", 0.375, 0.625, 0.1937], ["Si", 0.625, 0.375, 0.1937], ["Si", 0.875, 0.125, 0.1937], ["Si", 0.625, 0.875, 0.1937], ["Si", 0.875, 0.625, 0.1937], ["Si", 0.0, 0.25, 0.155], ["Si", 0.25, 0.0, 0.155], ["Si", 0.0, 0.75, 0.155], ["Si", 0.25, 0.5, 0.155], ["Si", 0.5, 0.25, 0.155], ["Si", 0.75, 0.0, 0.155], ["Si", 0.5, 0.75, 0.155], ["Si", 0.75, 0.5, 0.155], ["Si", 0.125, 0.125, 0.1162], ["Si", 0.375, 0.375, 0.1162], ["Si", 0.125, 0.625, 0.1162], ["Si", 0.375, 0.875, 0.1162], ["Si", 0.625, 0.125, 0.1162], ["Si", 0.875, 0.375, 0.1162], ["Si", 0.625, 0.625, 0.1162], ["Si", 0.875, 0.875, 0.1162], ["Si", 0.9962, 0.0013, 0.0764], ["Si", 0.2411, 0.2616, 0.079], ["Si", 0.002, 0.5036, 0.0759], ["Si", 0.2553, 0.7493, 0.0759], ["Si", 0.4995, 0.0021, 0.0772], ["Si", 0.7497, 0.2458, 0.0762], ["Si", 0.5019, 0.5035, 0.0754], ["Si", 0.7495, 0.7479, 0.0784], ["Si", 0.1302, 0.3879, 0.0351], ["Si", 0.3672, 0.1362, 0.044], ["Si", 0.1374, 0.8875, 0.0412], ["Si", 0.3881, 0.6381, 0.0342], ["Si", 0.6219, 0.3687, 0.0371], ["Si", 0.8784, 0.1293, 0.035], ["Si", 0.6326, 0.8775, 0.0403], ["Si", 0.866, 0.6208, 0.0381], ["Si", 0.0134, 0.2519, 0.9962], ["Si", 0.2281, 0.0373, 0.0038], ["Si", 0.9258, 0.7479, 0.9877], ["Si", 0.2751, 0.5048, 0.9955], ["Si", 0.4588, 0.2794, 0.0023], ["Si", 0.7673, 0.9817, 0.9989], ["Si", 0.5319, 0.7553, 0.9952], ["Si", 0.783, 0.4502, 0.0011], ["O", 0.9961, 0.9147, 0.853], ["Ge", 0.379, 0.8603, 0.4574], ["O", 0.2347, 0.9569, 0.8596], ["O", 0.5607, 0.8496, 0.5977], ["Si", 0.1645, 0.5315, 0.7309], ["O", 0.6453, 0.6378, 0.6332], ["Si", 0.7338, 0.6181, 0.9425], ["Ge", 0.3198, 0.2667, 0.725], ["Ge", 0.9118, 0.1284, 0.4648], ["O", 0.4492, 0.4812, 0.4303], ["O", 0.0591, 0.2809, 0.6077], ["O", 0.7076, 0.9106, 0.7464], ["O", 0.6167, 0.6185, 0.3971], ["O", 0.9644, 0.5388, 0.4302], ["Ge", 0.9314, 0.1858, 0.613], ["O", 0.5991, 0.7633, 0.6991], ["Ge", 0.4249, 0.0972, 0.6562], ["O", 0.2894, 0.2008, 0.9182], ["O", 0.6868, 0.9997, 0.959], ["Ge", 0.3209, 0.6532, 0.5216], ["O", 0.8847, 0.9855, 0.7026], ["O", 0.6296, 0.1287, 0.522], ["O", 0.49, 0.395, 0.6136], ["O", 0.838, 0.1903, 0.6559], ["Si", 0.2462, 0.0189, 0.5146], ["O", 0.2025, 0.5363, 0.849], ["Si", 0.3862, 0.113, 0.94], ["Si", 0.0909, 0.4618, 0.8717], ["Ge", 0.1157, 0.6665, 0.5893], ["O", 0.1196, 0.3204, 0.8798], ["O", 0.8626, 0.5315, 0.7685], ["Si", 0.5795, 0.8423, 0.7376], ["Ge", 0.4151, 0.1303, 0.5767], ["O", 0.4093, 0.2034, 0.7629], ["Si", 0.9136, 0.8438, 0.822], ["Ge", 0.5507, 0.2624, 0.5117], ["O", 0.306, 0.0141, 0.9645], ["O", 0.0272, 0.2736, 0.9485], ["O", 0.4068, 0.2847, 0.6824], ["O", 0.1372, 0.6281, 0.3915], ["O", 0.4822, 0.1964, 0.9644], ["O", 0.9588, 0.0281, 0.627], ["O", 0.2615, 0.1148, 0.7156], ["Ge", 0.7836, 0.1052, 0.5386], ["O", 0.6281, 0.4001, 0.5083], ["O", 0.2625, 0.6899, 0.5685], ["Si", 0.5755, 0.9378, 0.9342], ["O", 0.1344, 0.8001, 0.9063], ["O", 0.4562, 0.2451, 0.4725], ["O", 0.2474, 0.5749, 0.9534], ["O", 0.2306, 0.3883, 0.4725], ["O", 0.4815, 0.0342, 0.9142], ["Ge", 0.1304, 0.2868, 0.4959], ["Ge", 0.4069, 0.4517, 0.5716], ["O", 0.8847, 0.0376, 0.5059], ["O", 0.6239, 0.6669, 0.9699], ["O", 0.8939, 0.7555, 0.7233], ["O", 0.3122, 0.995, 0.474], ["O", 0.3717, 0.3922, 0.9863], ["Ge", 0.3591, 0.0484, 0.752], ["O", 0.5871, 0.1417, 0.4006], ["O", 0.5719, 0.6683, 0.8416], ["O", 0.4927, 0.9228, 0.4275], ["Ge", 0.6792, 0.7479, 0.869], ["O", 0.3287, 0.1514, 0.6181], ["O", 0.5524, 0.7397, 0.7696], ["O", 0.1381, 0.7102, 0.6376], ["O", 0.1391, 0.9165, 0.5188], ["O", 0.2856, 0.4956, 0.6531], ["O", 0.3311, 0.2773, 0.4084], ["Si", 0.235, 0.6212, 0.8132], ["O", 0.4238, 0.8458, 0.8235], ["O", 0.7115, 0.3557, 0.4296], ["O", 0.1238, 0.1362, 0.9931], ["O", 0.8865, 0.8915, 0.9898], ["O", 0.2029, 0.7651, 0.8158], ["O", 0.7706, 0.5447, 0.6949], ["Ge", 0.7581, 0.3902, 0.4777], ["O", 0.2827, 0.7854, 0.4255], ["O", 0.803, 0.725, 0.4279], ["O", 0.8926, 0.3538, 0.9981], ["O", 0.8049, 0.5432, 0.4819], ["Ge", 0.2663, 0.6537, 0.6618], ["O", 0.4906, 0.8516, 0.9616], ["O", 0.0559, 0.5183, 0.5923], ["Si", 0.4829, 0.7164, 0.809], ["O", 0.1366, 0.566, 0.7785], ["O", 0.8562, 0.6993, 0.9493], ["O", 0.4482, 0.2734, 0.5521], ["Ge", 0.4304, 0.427, 0.6581], ["O", 0.3766, 0.6117, 0.8009], ["Ge", 0.633, 0.6167, 0.6819], ["Si", 0.1118, 0.3871, 0.5788], ["Ge", 0.1268, 0.6643, 0.9344], ["Ge", 0.9696, 0.5595, 0.8031], ["O", 0.4157, 0.7598, 0.4957], ["Ge", 0.3678, 0.3562, 0.4493], ["Si", 0.1085, 0.9298, 0.8837], ["O", 0.3996, 0.7312, 0.6481], ["O", 0.2651, 0.9823, 0.7858], ["Si", 0.8492, 0.0379, 0.6601], ["O", 0.9554, 0.7409, 0.481], ["O", 0.1797, 0.6641, 0.4974], ["O", 0.9184, 0.9093, 0.7799], ["O", 0.8429, 0.2108, 0.5721], ["O", 0.012, 0.7448, 0.5602], ["O", 0.9706, 0.7051, 0.82], ["O", 0.0788, 0.0547, 0.9069], ["Ge", 0.515, 0.7055, 0.6125], ["O", 0.7446, 0.9789, 0.5687], ["O", 0.3548, 0.0159, 0.5479], ["Si", 0.2825, 0.891, 0.8219], ["O", 0.3784, 0.5005, 0.5228], ["O", 0.633, 0.8626, 0.899], ["O", 0.1381, 0.1254, 0.3923], ["O", 0.2325, 0.3985, 0.7334], ["O", 0.2412, 0.6446, 0.7124], ["O", 0.0514, 0.5532, 0.906], ["O", 0.4764, 0.6061, 0.576], ["O", 0.9812, 0.4537, 0.8386], ["Si", 0.885, 0.6376, 0.456], ["Si", 0.8528, 0.8929, 0.7379], ["O", 0.8339, 0.2616, 0.4953], ["O", 0.5168, 0.5089, 0.6918], ["O", 0.7216, 0.9719, 0.6446], ["O", 0.7887, 0.133, 0.4323], ["O", 0.1979, 0.1583, 0.5175], ["O", 0.0373, 0.2334, 0.4595], ["O", 0.549, 0.0843, 0.6035], ["O", 0.9833, 0.0062, 0.4347], ["O", 0.0696, 0.3658, 0.5347], ["Ge", 0.07, 0.7711, 0.5139], ["Si", 0.6503, 0.9671, 0.6033], ["O", 0.2599, 0.3944, 0.5827], ["Ge", 0.8885, 0.5966, 0.7227], ["O", 0.0297, 0.5265, 0.7118], ["O", 0.4694, 0.9451, 0.7352], ["O", 0.7733, 0.8233, 0.836], ["Ge", 0.1282, 0.2069, 0.9166], ["O", 0.7198, 0.6221, 0.8965], ["O", 0.0698, 0.7225, 0.9773], ["O", 0.7514, 0.4787, 0.9559]]}, "structure_after_r2scan": {"lattice_angstrom": [[10.88, 0.0, 0.0], [0.0, 10.88, 0.0], [0.0, 0.0, 35.097]], "sites_fractional": [["Si", 0.0338, 0.0295, 0.3908], ["Si", 0.2438, 0.225, 0.3775], ["Si", 0.0243, 0.5318, 0.3869], ["Si", 0.2366, 0.734, 0.3856], ["Si", 0.5239, 0.0054, 0.3905], ["Si", 0.7308, 0.2007, 0.4083], ["Si", 0.5103, 0.5161, 0.3908], ["Si", 0.733, 0.7074, 0.3889], ["Si", 0.1222, 0.3761, 0.3497], ["Si", 0.3818, 0.1033, 0.346], ["Si", 0.121, 0.8766, 0.3494], ["Si", 0.3783, 0.6245, 0.3478], ["Si", 0.6149, 0.3742, 0.3487], ["Si", 0.8717, 0.1341, 0.3537], ["Si", 0.6396, 0.8715, 0.3526], ["Si", 0.8741, 0.6181, 0.3468], ["Si", 0.9954, 0.2521, 0.3114], ["Si", 0.2466, 0.9931, 0.3088], ["Si", 0.9968, 0.7505, 0.3102], ["Si", 0.2493, 0.4993, 0.3104], ["Si", 0.4976, 0.2445, 0.31], ["Si", 0.7551, 0.0024, 0.3124], ["Si", 0.5059, 0.7544, 0.3115], ["Si", 0.7461, 0.4932, 0.3101], ["Si", 0.125, 0.125, 0.2712], ["Si", 0.375, 0.375, 0.2712], ["Si", 0.125, 0.625, 0.2712], ["Si", 0.375, 0.875, 0.2712], ["Si", 0.625, 0.125, 0.2712], ["Si", 0.875, 0.375, 0.2712], ["Si", 0.625, 0.625, 0.2712], ["Si", 0.875, 0.875, 0.2712], ["Si", 0.0, 0.0, 0.2325], ["Si", 0.25, 0.25, 0.2325], ["Si", 0.0, 0.5, 0.2325], ["Si", 0.25, 0.75, 0.2325], ["Si", 0.5, 0.0, 0.2325], ["Si", 0.75, 0.25, 0.2325], ["Si", 0.5, 0.5, 0.2325], ["Si", 0.75, 0.75, 0.2325], ["Si", 0.125, 0.375, 0.1937], ["Si", 0.375, 0.125, 0.1937], ["Si", 0.125, 0.875, 0.1937], ["Si", 0.375, 0.625, 0.1937], ["Si", 0.625, 0.375, 0.1937], ["Si", 0.875, 0.125, 0.1937], ["Si", 0.625, 0.875, 0.1937], ["Si", 0.875, 0.625, 0.1937], ["Si", 0.0, 0.25, 0.155], ["Si", 0.25, 0.0, 0.155], ["Si", 0.0, 0.75, 0.155], ["Si", 0.25, 0.5, 0.155], ["Si", 0.5, 0.25, 0.155], ["Si", 0.75, 0.0, 0.155], ["Si", 0.5, 0.75, 0.155], ["Si", 0.75, 0.5, 0.155], ["Si", 0.125, 0.125, 0.1162], ["Si", 0.375, 0.375, 0.1162], ["Si", 0.125, 0.625, 0.1162], ["Si", 0.375, 0.875, 0.1162], ["Si", 0.625, 0.125, 0.1162], ["Si", 0.875, 0.375, 0.1162], ["Si", 0.625, 0.625, 0.1162], ["Si", 0.875, 0.875, 0.1162], ["Si", 0.9942, 0.0023, 0.0767], ["Si", 0.2411, 0.2617, 0.0791], ["Si", 0.0024, 0.503, 0.0759], ["Si", 0.2542, 0.7482, 0.0767], ["Si", 0.5005, 0.0008, 0.0775], ["Si", 0.7485, 0.2471, 0.0765], ["Si", 0.5011, 0.5043, 0.0754], ["Si", 0.7505, 0.7468, 0.0785], ["Si", 0.1296, 0.3871, 0.035], ["Si", 0.3691, 0.1362, 0.0449], ["Si", 0.1368, 0.8862, 0.0424], ["Si", 0.3842, 0.639, 0.0347], ["Si", 0.6214, 0.37, 0.0371], ["Si", 0.8767, 0.1302, 0.0357], ["Si", 0.632, 0.8748, 0.0405], ["Si", 0.8668, 0.6202, 0.038], ["Si", 0.0134, 0.2508, 0.9971], ["Si", 0.2278, 0.038, 0.0053], ["Si", 0.9185, 0.7482, 0.9871], ["Si", 0.2725, 0.5055, 0.9963], ["Si", 0.4577, 0.2806, 0.0031], ["Si", 0.7669, 0.9813, 0.0005], ["Si", 0.528, 0.7523, 0.9964], ["Si", 0.784, 0.4505, 0.0015], ["O", 0.9902, 0.9079, 0.8524], ["Ge", 0.3873, 0.8525, 0.4578], ["O", 0.2271, 0.962, 0.853], ["O", 0.5771, 0.8324, 0.5932], ["Si", 0.1746, 0.5409, 0.7261], ["O", 0.6477, 0.6202, 0.6318], ["Si", 0.7202, 0.6158, 0.9434], ["Ge", 0.2654, 0.2499, 0.7217], ["Ge", 0.9256, 0.1032, 0.4653], ["O", 0.4515, 0.4827, 0.4329], ["O", 0.059, 0.2764, 0.6079], ["O", 0.7029, 0.9004, 0.7435], ["O", 0.6139, 0.6205, 0.3985], ["O", 0.9639, 0.5235, 0.4293], ["Ge", 0.9357, 0.176, 0.6125], ["O", 0.6043, 0.736, 0.6995], ["Ge", 0.4083, 0.092, 0.6635], ["O", 0.2866, 0.1979, 0.9191], ["O", 0.6867, 0.9998, 0.9607], ["Ge", 0.33, 0.6407, 0.521], ["O", 0.8842, 0.9748, 0.7014], ["O", 0.6347, 0.1158, 0.5188], ["O", 0.486, 0.3833, 0.6148], ["O", 0.8414, 0.1784, 0.6549], ["Si", 0.251, 0.0106, 0.5143], ["O", 0.2066, 0.5269, 0.8486], ["Si", 0.3849, 0.1123, 0.9409], ["Si", 0.09, 0.4597, 0.8703], ["Ge", 0.1244, 0.66, 0.5878], ["O", 0.1153, 0.3191, 0.8807], ["O", 0.8717, 0.5198, 0.7661], ["Si", 0.5804, 0.8208, 0.7362], ["Ge", 0.4209, 0.1129, 0.5795], ["O", 0.3736, 0.1723, 0.7554], ["Si", 0.9059, 0.8384, 0.8214], ["Ge", 0.5484, 0.2465, 0.5119], ["O", 0.3059, 0.0137, 0.9662], ["O", 0.027, 0.2684, 0.9493], ["O", 0.3811, 0.2701, 0.6816], ["O", 0.1358, 0.6282, 0.3941], ["O", 0.48, 0.1972, 0.9652], ["O", 0.967, 0.0197, 0.6267], ["O", 0.2784, 0.0557, 0.6974], ["Ge", 0.7903, 0.102, 0.5366], ["O", 0.6263, 0.3846, 0.5069], ["O", 0.2707, 0.6828, 0.567], ["Si", 0.5758, 0.9376, 0.9354], ["O", 0.1427, 0.8024, 0.9042], ["O", 0.4528, 0.2375, 0.4724], ["O", 0.2424, 0.5752, 0.9545], ["O", 0.2264, 0.3796, 0.4707], ["O", 0.4806, 0.0331, 0.9156], ["Ge", 0.1303, 0.2783, 0.4955], ["Ge", 0.4106, 0.4351, 0.5716], ["O", 0.901, 0.0253, 0.5078], ["O", 0.6062, 0.6514, 0.9715], ["O", 0.8907, 0.7461, 0.724], ["O", 0.3218, 0.9872, 0.4742], ["O", 0.3696, 0.3929, 0.9874], ["Ge", 0.3476, 0.0193, 0.7421], ["O", 0.5973, 0.1333, 0.4006], ["O", 0.553, 0.6762, 0.8448], ["O", 0.501, 0.9147, 0.4276], ["Ge", 0.6704, 0.7467, 0.8696], ["O", 0.329, 0.1307, 0.6191], ["O", 0.5648, 0.7248, 0.7713], ["O", 0.1467, 0.7125, 0.6348], ["O", 0.1445, 0.9065, 0.5163], ["O", 0.2857, 0.4972, 0.6522], ["O", 0.3393, 0.2851, 0.407], ["Si", 0.2317, 0.6159, 0.8128], ["O", 0.4165, 0.8494, 0.8171], ["O", 0.7285, 0.3352, 0.4306], ["O", 0.1197, 0.1313, 0.9948], ["O", 0.8886, 0.8938, 0.9919], ["O", 0.1979, 0.7577, 0.819], ["O", 0.7758, 0.5292, 0.6933], ["Ge", 0.7638, 0.3716, 0.48], ["O", 0.2854, 0.7835, 0.426], ["O", 0.8036, 0.7112, 0.4298], ["O", 0.894, 0.3553, 0.9984], ["O", 0.8141, 0.5243, 0.4835], ["Ge", 0.2742, 0.6559, 0.6597], ["O", 0.4912, 0.8506, 0.9629], ["O", 0.0628, 0.513, 0.5916], ["Si", 0.4778, 0.7165, 0.8077], ["O", 0.1319, 0.5716, 0.7783], ["O", 0.8324, 0.7099, 0.9511], ["O", 0.4484, 0.2587, 0.5525], ["Ge", 0.4197, 0.4094, 0.6592], ["O", 0.3727, 0.6117, 0.7996], ["Ge", 0.6342, 0.5922, 0.68], ["Si", 0.1144, 0.3795, 0.5787], ["Ge", 0.1278, 0.6664, 0.9319], ["Ge", 0.9773, 0.557, 0.8], ["O", 0.4241, 0.7481, 0.4948], ["Ge", 0.3696, 0.3543, 0.4503], ["Si", 0.1093, 0.9289, 0.8801], ["O", 0.4099, 0.7273, 0.6452], ["O", 0.2451, 0.9538, 0.7758], ["Si", 0.853, 0.0257, 0.6583], ["O", 0.9623, 0.7236, 0.4803], ["O", 0.189, 0.6532, 0.4963], ["O", 0.9083, 0.9051, 0.7795], ["O", 0.8463, 0.2025, 0.5723], ["O", 0.021, 0.7372, 0.5584], ["O", 0.9592, 0.6999, 0.8185], ["O", 0.0803, 0.0518, 0.9049], ["Ge", 0.5232, 0.6934, 0.6098], ["O", 0.76, 0.969, 0.5652], ["O", 0.3541, 0.0064, 0.5482], ["Si", 0.2725, 0.8875, 0.8158], ["O", 0.3784, 0.4849, 0.5223], ["O", 0.6353, 0.8634, 0.9008], ["O", 0.1467, 0.1266, 0.3953], ["O", 0.2518, 0.4224, 0.7325], ["O", 0.2436, 0.663, 0.7095], ["O", 0.0518, 0.5554, 0.9042], ["O", 0.4791, 0.5915, 0.5741], ["O", 0.9827, 0.4544, 0.8372], ["Si", 0.8879, 0.6209, 0.4566], ["Si", 0.8488, 0.884, 0.7367], ["O", 0.8371, 0.2452, 0.4993], ["O", 0.5196, 0.4859, 0.6907], ["O", 0.7306, 0.9574, 0.6408], ["O", 0.7911, 0.105, 0.4378], ["O", 0.1976, 0.1485, 0.5159], ["O", 0.0328, 0.2253, 0.4599], ["O", 0.5661, 0.0713, 0.5958], ["O", 0.9981, 0.9902, 0.4338], ["O", 0.0718, 0.3573, 0.5345], ["Ge", 0.0785, 0.7599, 0.5122], ["Si", 0.6612, 0.9546, 0.5988], ["O", 0.2619, 0.3825, 0.5828], ["Ge", 0.8925, 0.5873, 0.7204], ["O", 0.0378, 0.5324, 0.708], ["O", 0.4636, 0.9109, 0.7332], ["O", 0.7668, 0.8191, 0.8371], ["Ge", 0.1256, 0.2037, 0.916], ["O", 0.7053, 0.6193, 0.8977], ["O", 0.0587, 0.7237, 0.9732], ["O", 0.7522, 0.4785, 0.9565]]}, "definitions": "The barrier for holes is the channel's valence edge less the insulator's, and that for electrons is the insulator's conduction edge less the channel's. By our own rule, the glass's valence edge passes over one filled level for every 20 anions, which in oxides usually puts it 0.2 to 0.7 eV under the highest, and with nitrogen can put it further. Its conduction edge passes over up to as many empty levels that are spread over fewer than ten atoms.", "notes_on_the_results": {"why_null": "Most of this design's stacks have no gap, so charge can cross their interfaces and pin the line-up. The mean barriers are left null, as are those of each stack with no gap."}, "run_times": ["r²SCAN and HSE06 on the channel's crystal in our DFT code (8 atoms): 26 s on 16 vCPUs (Intel Xeon).", "melt, quench and vibrations of the glass with PET-MAD, 6 runs (114 atoms): 2,387 to 2,602 s each on 4 vCPUs (AMD EPYC).", "r²SCAN relaxation of the glass in our DFT code, 6 runs (114 atoms): 89 to 183 s each on 16 vCPUs (AMD EPYC).", "levels of the glass in our DFT code, once with HSE06 and twice with dielectric-dependent PBE0, 6 runs (114 atoms): 333 to 648 s each on 16 vCPUs (AMD EPYC, Intel Xeon).", "melt and quench of the insulator on the channel with PET-MAD, 10 runs (230 atoms): 925 to 3,990 s each on 16 vCPUs (AMD EPYC).", "r²SCAN relaxation of the stack in our DFT code, 10 runs (230 atoms): 112 to 563 s each on 16 vCPUs (AMD EPYC, Intel Xeon)."]}